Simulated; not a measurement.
{"formula": "CsHfCl14", "space_group": "P1", "property": "orbital make-up of the electronic states", "method": {"name": "r²SCAN+rVV10, with Löwdin's projections of the states", "program": "our DFT code", "known_error": "In our tests on 61 crystals, our DFT code and VASP agreed within 0.05 eV on a centre and 1 point on a share nine times in ten, but another choice of orbitals often changes a share by 10 to 60% of itself, and typically moves a centre by 0.1 eV, or by 0.3 for an early metal's d and 0.7 for a metal's p."}, "notes": ["Our DFT code projects the states on free atoms' orbitals, made orthogonal by Löwdin's method, and our own script averages over energy, so counts and shares are approximate.", "A shell's centre is the mean energy of the middle 80% of its filled states, over all its element's atoms, and its marks are the means around their 10% and 90% points. Its count includes its share of the bonds, so a formally empty shell has one too.", "Energies are from the valence-band top, and states are counted down to −17 eV. A shell may have gaps between its marks, so its centre is a mean and needn't be a level. Weight in a distant band can pull a mark far out, and the centre too.", "The shares of the highest filled and the lowest empty state are means over any states that are degenerate with them. Those within 0.3 eV can differ, since a flatter band nearby can outweigh that state.", "The rest of the states lies in shells that aren't named, such as most elements' outer s, or in no orbital, as between the atoms. Most metals' empty p shells aren't projected on, so their neighbours' counts and shares take in part of that weight.", "The empty d shell of Cs isn't projected on, so the other atoms' shares take in part of that weight.", "These states are calculated without spin–orbit coupling, which would split Cs 5p and Hf 5d.", "The remaining notes are on the crystal's structure and ground state.", "Where the moments lie on non-metals, the gap in r²SCAN+rVV10 can be far narrower than a hybrid functional's.", "r²SCAN+rVV10 can choose the wrong magnetic order, or give one to a crystal that really has none."], "caution": "The crystal's structure or ground state is in some doubt; see the notes after the results.", "values": {"filled_shells": {"Cs 5p": {"electrons_per_atom": 6.0, "centre_eV": -6.21, "lower_mark_eV": -6.3, "upper_mark_eV": -5.6}, "Hf 5d": {"electrons_per_atom": 2.4, "centre_eV": null, "lower_mark_eV": null, "upper_mark_eV": -1.8}, "Cl 3p": {"electrons_per_atom": 5.1, "centre_eV": -2.04, "lower_mark_eV": -4.7, "upper_mark_eV": -0.3}}, "shares_within_0.3_eV_of_the_valence_band_top_percent": {"Cl 3p": 99, "the rest": 1}, "shares_within_0.3_eV_of_the_conduction_band_bottom_percent": {"Cl 3p": 98, "the rest": 1}, "shares_of_the_highest_filled_state_percent": {"Cl 3p": 99}, "shares_of_the_lowest_empty_state_percent": {"Cl 3p": 98, "the rest": 1}, "other_spins_edge_below_the_valence_band_top_eV": 0.01, "other_spins_edge_above_the_conduction_band_bottom_eV": 2.29, "top_and_bottom_have_opposite_spins": false}, "structure": {"cell": {"a": 7.98, "b": 7.078, "c": 9.259, "alpha": 87.04, "beta": 109.45, "gamma": 101.15}, "sites": [["Cs", "1a", 0, 0, 0], ["Hf", "1a", 0.3674, 0.5976, 1.0202], ["Cl", "1a", 0.1174, 0.773, 0.5268], ["Cl", "1a", 0.2478, 0.3824, 0.7778], ["Cl", "1a", 0.4075, 0.2933, 1.1644], ["Cl", "1a", 0.3357, 0.8809, 0.8601], ["Cl", "1a", 0.4027, 0.7716, 0.2408], ["Cl", "1a", 0.4932, 0.3425, 0.472], ["Cl", "1a", 0.5595, 0.3856, 0.7001], ["Cl", "1a", 0.6684, 0.6123, 1.0122], ["Cl", "1a", 0.7961, 0.1991, 0.2629], ["Cl", "1a", 0.6024, -0.1047, 0.6677], ["Cl", "1a", 0.8178, 0.8568, 0.6111], ["Cl", "1a", 1.0675, 0.2379, 0.3522], ["Cl", "1a", 0.9384, 0.7026, 0.315], ["Cl", "1a", 1.0357, 0.5004, 0.9508]], "relaxed_in": "r²SCAN+rVV10", "starting_structure": "a calculated one from the Alexandria database"}, "ground_state": {"method": "r²SCAN+rVV10", "program": "our DFT code", "energy_above_hull_meV_per_atom": 77, "magnetic_order": "ferromagnetic", "kind_of_order_is_decided_in_this_method": false}, "notes_on_the_results": {"notes": ["Part of Hf 5d lies far down, among the s bands, which pull its lower mark down to −13.9 eV, and can pull its centre too, which comes out at −3.82 eV, so neither is given as a value.", "The highest energy at which Cs 5p holds most of the states is −6.15 eV, and the next band begins 0.35 eV above that.", "The remaining notes are on the crystal's structure and ground state.", "The crystal's relaxation moved far from the starting structure.", "The magnetic order is undecided, since the lowest states are too close to rank with confidence. The spins lie 7.1 Å or more apart and hardly couple, so they would be paramagnetic at all but the lowest temperatures."]}, "run_times": {"this_property": ["Our DFT code, r²SCAN+rVV10 single point with density of states (16 atoms, 80 k-points, 448-point k-mesh for the density of states, spin-polarised): 4.8 min on 16 vCPUs (Intel Xeon)."]}}